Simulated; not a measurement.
{"formula": "C6H8Be2F6N4", "space_group": "C2/c", "property": "refractive index and optical absorption", "method": {"name": "r²SCAN+rVV10 by independent particles, moved to HSE06's gap, without excitons, local fields, phonons or spin–orbit coupling", "program": "dft", "known_error": "In our tests on 54 crystals with direct gaps over 1.2 eV, it missed the refractive index measured below the gap by 3% on average, while Abbe numbers were about a quarter too high, and absorption near the edge was often only half the measured."}, "notes": ["Local fields would lower the index and the absorption most for light polarised perpendicular to its chains.", "The onsets rest on HSE06's gap, which is too narrow in such halides, and leave out excitons, which lower a real edge and so take back part of that error. In our tests on five, that gap lay from 1.5 eV under the measured edge of absorption to 0.3 above it.", "Coordinates of k are in the reciprocal axes of the conventional cell.", "The remaining notes are on the crystal's structure and ground state.", "The gap in r²SCAN+rVV10 is typically 20 to 30% too narrow, by our tests."], "structure": {"cell": {"a": 14.487, "b": 4.543, "c": 14.111, "beta": 101.46}, "sites": [["Be", "8f", 0.2112, 0.1207, 0.2902], ["C", "8f", -0.0031, 0.2442, 0.8878], ["C", "8f", 0.0252, 0.1096, 0.9781], ["C", "8f", 0.1123, 0.2355, 0.0179], ["N", "8f", 0.0637, 0.4344, 0.8762], ["N", "8f", 0.133, 0.4283, 0.9543], ["H", "8f", 0.0655, 0.2134, 0.6674], ["H", "8f", 0.0715, 0.4227, 0.3197], ["H", "8f", 0.1591, 0.2023, 0.0865], ["H", "8f", 0.1887, 0.4285, 0.4566], ["F", "8f", 0.1094, 0.2132, 0.2503], ["F", "8f", 0.2219, 0.2188, 0.7701], ["F", "8f", 0.2431, 0.1841, 0.3972]], "relaxed_in": "r²SCAN+rVV10", "starting_structure": "a measured one from the Crystallography Open Database"}, "values": {"refractive_index_at_long_wavelengths": 1.64, "electronic_permittivity": 2.68, "refractive_index_at_589_nm": 1.66, "refractive_index_at_589_nm_by_polarisation": {"along b": 1.64, "at 37° from a": 1.64, "at 48° from c": 1.71}, "birefringence_at_long_wavelengths": 0.075, "birefringence_at_589_nm": 0.078, "abbe_number": 33, "onset_of_direct_absorption_at_1_per_μm_eV": 5.08, "onset_above_band_gap_eV": 0.31, "onset_of_direct_absorption_at_10_per_μm_eV": 5.26, "direct_absorption_at_589_nm_per_μm": 0, "efficiency_of_an_ideal_solar_cell_0.5_μm_thick_by_direct_absorption_percent": 0.0}, "ground_state": {"method": "r²SCAN+rVV10", "program": "dft", "energy_above_hull_meV_per_atom": 178, "magnetic_order": "none"}, "notes_on_the_results": {"notes": ["Every transition is moved up by 0.87 eV, which makes the least direct gap 5.07 eV, as in HSE06. The band gap in HSE06 is 4.77 eV, and without phonons nothing is absorbed between the two.", "The transition across r²SCAN+rVV10's least direct gap, at the zone-boundary point k = (0.5, 0.5, −0.5), is weak: its Kane energy 2|p|²/m is 0.03 eV, as a mean over polarisations. That is summed over the 2 transitions within about 0.03 eV of the lowest. The first transition at that point whose mean Kane energy is 1 eV or more lies 0.21 eV higher.", "Some polarisation reaches 1 per μm at 5.08 eV, and at 5.16 eV all of them do, a spread of 0.08 eV. The first polarisation lies along b and the last nearly perpendicular to the ab plane, 90° apart.", "Up to 12 eV, the mean ε₂, smoothed, has 5 peaks, of which the lowest in energy and the most prominent are 4.2 at 5.8 eV, 3.7 at 6.6 eV, 2.7 at 7.6 eV and 1.2 at 10.6 eV.", "The remaining notes are on the crystal's structure and ground state.", "Its volume ends 5% smaller than in the measured structure from which it began. The calculation leaves out thermal and zero-point expansion."]}, "run_times": {"this_property": ["HSE06 single point with band energies (52 atoms, 15 k-points, bands at 5 k-points): 32 s on 16 vCPUs (AMD EPYC).", "r²SCAN+rVV10 single point with independent-particle optics, 2 runs (52 atoms, 48 k-points): 22 s (1 k-point for the optics, 76 empty bands) and 14 min (117 empty bands) on 16 vCPUs (AMD EPYC).", "Together these used 4.0 vCPU-hours."]}}